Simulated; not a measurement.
{"subject": "Diffusion of one W adatom at a close-packed step of V(110)", "series": ["Adatoms at a close-packed step of V(110), in which the adatom changes", "W adatoms at a close-packed step of metals' bcc (110) faces, in which the substrate's metal changes"], "substrate": "The cell has V₈₀ and one adatom, in 10.25 × 11.07 Å at 90°, and is 24.1 Å high. It was cut from the bcc crystal (a = 2.959 Å in PBEsol), with close-packed rows along x, and its lowest 40 atoms are held. The slab is the vicinal (5 4 1) face, whose straight steps have no kinks and lie only four or five rows apart. In PBEsol the slab's moments of over 0.3 μB are all parallel. The clean slab was relaxed in each semilocal method, also from one random shake, which found nothing lower by over 0.02 eV. No other reconstruction was tried, whatever the real face does.", "method": {"PBEsol": "Plane-wave PAW in the DFT code, with a cutoff of 420 eV (the middle of a smooth one), 3 × 3 k-points centred on Γ, Gaussian smearing of 0.15 eV extrapolated to zero, and a dipole correction. Spin is collinear, with a free moment. Each site and saddle is converged to 0.03 eV/Å on DFT's own forces, and each saddle's DFT curvature along its path is negative or nearly zero, unless a doubt says otherwise. Forces had an SCF tolerance of 1e-6 eV an atom, which is looser than the default. Each energy had the default, and the program's search for lower electronic states. In a magnetic slab that search keeps the order of the slab's moments.", "r²SCAN+rVV10": "Converged in the same way at its own lattice constant (+0.6%), with a cutoff of 450 eV. Its points began at PBEsol's, and it had no search of its own for other sites or paths.", "RPBE": "Converged in the same way at its own lattice constant (+2.1%), with a cutoff of 420 eV. Its points began at PBEsol's, and it had no search of its own for other sites or paths.", "search": "The learned potential PET-OMat-S v1.0.0 and then PET-OMAD-S v1.0.0, corrected to this case's 45 PBEsol points, proposed the structures. From 21 unlike places it found 5 sites and traced 3 paths between sites, and 4 exchanges with one surface atom, of which DFT followed the lowest if it came within about 0.6 eV of the hops. Every energy here is DFT's, but which sites a saddle joins, and the stability of each point in other directions, rest on that corrected potential.", "left_out": "The energies have no zero-point or thermal part, and no spin–orbit coupling. The cell is neutral, and the surface has no defects but those named."}, "known_errors": ["Against 5 measured barriers along steps, r²SCAN+rVV10's median error is 35% (0.27 eV), and against 10 measured Ehrlich–Schwoebel barriers it is 0.15 eV (120% of their mean size), with 0.68 eV the worst. PBEsol's are 39% and 136%, and RPBE's 30% and 98%. Always guessing the median measured value would err by 18% and 0.05 eV (44%), so both miss our marks. It was noticed afterwards that one measured descent probably counts from a trap at the step's brink. Counted so, r²SCAN+rVV10's median error falls to 0.10 eV (85%), which still misses. Real steps have kinks, at which descent can be easier. On flat faces, mostly of metals, r²SCAN+rVV10's barriers have a median error of 26% against 87 measurements, which misses our mark of 20%.", "Against 26 measured adsorption energies of metal atoms, nearly all on metals, r²SCAN+rVV10's median error is 26% (0.53 eV; always guessing the measured median gives 15%), and it binds too strongly in 21. That misses our mark of 10%.", "A harder search from other starts, begun on another potential, was made for 7 random cases of this sort (1 slower one had not ended, and may do worse). It changed none of 27 barriers by over 0.03 eV, and 1 more had a value in only one of the searches. Rearranged structures are only met by chance, and it met one over 0.1 eV below the usual search's lowest in none of those cases.", "In 4 random cases at steps, one more layer with a finer k-mesh and more vacuum changed barriers by a mean of 0.02 eV (4% of their mean size) and at most 0.05 eV, and adsorption energies by a mean of 0.01 eV (1% or less of their mean size) and at most 0.01 eV. It changed one case's Ehrlich–Schwoebel barriers by more, from +0.09 to -0.06 eV by a hop, and from -0.07 to -0.16 by exchange. Wider terraces weren't tried. "], "meanings": "An adsorption energy is from the clean slab and the free atom, and is negative where the atom binds. The terrace's hop runs along the step, between the first and second rows behind the edge's own. A barrier for descending counts from the lowest site at the brink, or from the terrace's if the brink has none. An Ehrlich–Schwoebel barrier is the descent's saddle less that of the terrace's hop. In an exchange the adatom takes the place of an atom of the edge, and pushes it out to the step's foot. Exchange on the terrace and along the foot isn't covered, though on some (100) faces it is the terrace's easier move.", "doubts": ["Some of these results are doubtful; see the notes after them."], "energies_eV": {"barrier for hopping on the terrace": {"PBEsol": 0.313, "RPBE": 0.319}, "barrier for hopping along the step's foot": {"PBEsol": 0.325, "r²SCAN+rVV10": 0.31}, "barrier for descending by a hop": {"PBEsol": 1.941, "r²SCAN+rVV10": 2.141, "RPBE": 1.85}, "Ehrlich–Schwoebel barrier, by a hop": {"r²SCAN+rVV10": 2.154, "RPBE": 1.578}, "barrier for descending by exchange": {"PBEsol": 0.122, "r²SCAN+rVV10": 0.059, "RPBE": 0.065}, "Ehrlich–Schwoebel barrier, by exchange": {"RPBE": -0.207}, "energy at the step's foot, from the terrace": {"r²SCAN+rVV10": -0.81, "RPBE": -0.991}, "adsorption energy at the step's foot": {"PBEsol": -8.269, "r²SCAN+rVV10": -7.023, "RPBE": -6.84}, "adsorption energy in the rearranged structure": {"PBEsol": -8.67}}, "agreement_between_methods": ["The barrier for hopping along the step's foot spans 0.022 eV among these 3 methods, or 7% of their mean size.", "They disagree on the sign of the Ehrlich–Schwoebel barrier, by exchange.", "The adsorption energy at the step's foot spans 1.429 eV among these 3 methods, or 19% of their mean size.", "Of descent by a hop and descent by exchange, descent by exchange is lower in PBEsol, r²SCAN+rVV10 and RPBE."], "rates_per_second": {"about": "At 25, 100, 250 and 400 °C, for crossing one copy of that saddle from the site that its barrier counts from, by transition-state theory with no tunnelling or recrossing. Every method takes PBEsol's prefactors, which treat the adatom alone, on a held slab, as a quantum harmonic oscillator. The prefactors haven't been checked against measurements, and an error of 0.1 eV in a barrier changes a rate 49-fold at 25 °C and 5.6-fold at 400 °C.", "hopping on the terrace": {"prefactor": "1.6e12, 1.6e12, 1.6e12, 1.6e12 (from vibrations of 1.7, 2.6 and 5.1 THz at the site, and 2.6 and 5.2 THz across the saddle)", "PBEsol": "8.4e6, 9.7e7, 1.6e9, 7.4e9", "r²SCAN+rVV10": "1.1e7, 1.2e8, 1.8e9, 8.2e9", "RPBE": "6.6e6, 8.0e7, 1.4e9, 6.7e9", "fastest_over_slowest": "1.6, 1.5, 1.3, 1.2"}, "hopping along the step's foot": {"prefactor": "1.7e12, 1.7e12, 1.7e12, 1.7e12 (from vibrations of 1.8, 2.8 and 4.7 THz at the site, and 3.0 and 4.7 THz across the saddle)", "PBEsol": "5.5e6, 7.0e7, 1.3e9, 6.3e9", "r²SCAN+rVV10": "9.9e6, 1.1e8, 1.8e9, 8.2e9", "RPBE": "4.2e6, 5.6e7, 1.1e9, 5.6e9", "fastest_over_slowest": "2.4, 2, 1.6, 1.5"}, "descending by a hop": {"prefactor": "2.9e12, 2.9e12, 2.9e12, 2.8e12 (from vibrations of 2.9, 3.3 and 4.4 THz at the site, and 2.9 and 4.8 THz across the saddle)", "PBEsol": "4.4e-21, 1.7e-14, 5.7e-7, 8.4e-3", "r²SCAN+rVV10": "1.8e-24, 3.5e-17, 6.8e-9, 2.7e-4", "RPBE": "1.5e-19, 2.9e-13, 4.3e-6, 4.0e-2", "fastest_over_slowest": "8.3e4, 8.5e3, 6.4e2, 1.5e2"}, "descending by exchange": {"prefactor": "1.6e12, 1.6e12, 1.6e12, 1.6e12 (assumed to be that for hopping on the terrace, so these rates may be tenfold off or more)", "note": "The barrier is under 3 kT from 25 °C in r²SCAN+rVV10 and RPBE, and from 250 °C in PBEsol. The motion is then no longer by separate hops, and the rate is only a scale.", "PBEsol": "1.4e10, 3.7e10, 1.1e11, 2.0e11", "r²SCAN+rVV10": "1.6e11, 2.6e11, 4.4e11, 5.9e11", "RPBE": "1.3e11, 2.2e11, 3.9e11, 5.3e11", "fastest_over_slowest": "12, 7.1, 4, 3"}}, "sites_and_saddles_in_PBEsol": {"terrace site": {"nearest_neighbours_A": "1 V at 2.28, 1 V at 2.31, 1 V at 2.57, 1 V at 2.65", "distance_beyond_the_edge's_row_A": -3.65, "height_over_the_edge's_row_A": 1.75, "most_displaced_atom_of_the_slab": "V, by 0.29 Å", "adatom's_Bader_charge_e": -0.6, "adatom's_Hirshfeld_moment_muB_along_the_top_layer's": 0.01, "change_in_the_work_function_eV": -0.25, "atoms_around_the_adatom_A": "W 0.00 0.00 0.00; V 0.92 0.85 -1.90; V -0.85 -1.61 -1.42; V -1.70 0.85 -1.72; V 1.71 -1.57 -1.27; V 0.02 -0.74 -3.63; V -0.01 3.22 -2.13; V 3.50 0.74 -1.74; V -3.44 -1.56 -1.31; V 0.26 -3.92 -0.98"}, "saddle on the terrace": {"energy_over_the_terrace_site_eV": 0.313, "nearest_neighbours_A": "1 V at 2.24, 1 V at 2.27", "distance_beyond_the_edge's_row_A": -3.6, "height_over_the_edge's_row_A": 1.82, "most_displaced_atom_of_the_slab": "V, by 0.35 Å", "adatom's_Bader_charge_e": -0.55, "adatom's_Hirshfeld_moment_muB_along_the_top_layer's": 0.0, "change_in_the_work_function_eV": -0.22, "adatom's_rough_share_of_the_motion_along_the_path": 0.89, "atoms_around_the_adatom_A": "W 0.00 0.00 0.00; V -0.43 0.95 -1.98; V 0.49 -1.65 -1.49; V -2.03 -1.39 -1.35; V 2.08 0.75 -1.74; V -2.97 0.89 -1.85; V 3.01 -1.55 -1.40; V -1.29 -0.70 -3.65; V 1.32 -0.68 -3.64; V -1.23 -3.70 -1.10; V 1.35 3.19 -2.19"}, "site at the brink": {"energy_over_the_terrace_site_eV": -0.14, "nearest_neighbours_A": "1 V at 2.29, 1 V at 2.38, 2 V at 2.42", "distance_beyond_the_edge's_row_A": -0.89, "height_over_the_edge's_row_A": 1.33, "most_displaced_atom_of_the_slab": "V, by 0.69 Å", "adatom's_Bader_charge_e": -0.7, "adatom's_Hirshfeld_moment_muB_along_the_top_layer's": 0.0, "change_in_the_work_function_eV": -0.18, "atoms_around_the_adatom_A": "W 0.00 0.00 0.00; V -0.89 -1.80 -1.10; V 1.14 1.40 -1.55; V 1.83 -1.18 -1.06; V -1.60 1.10 -1.45; V 0.12 -0.37 -3.02; V -3.40 -1.01 -1.09; V 1.02 -2.78 -2.72; V 3.61 1.17 -1.41; V -2.49 -0.37 -3.19; V 0.08 3.69 -1.89; V 2.72 -0.35 -3.17"}, "saddle of the descent by a hop": {"energy_over_the_terrace_site_eV": 1.801, "nearest_neighbours_A": "1 V at 2.18, 1 V at 2.20", "distance_beyond_the_edge's_row_A": 0.45, "height_over_the_edge's_row_A": 1.39, "most_displaced_atom_of_the_slab": "V, by 0.49 Å", "adatom's_Bader_charge_e": -0.43, "adatom's_Hirshfeld_moment_muB_along_the_top_layer's": -0.01, "change_in_the_work_function_eV": -0.13, "adatom's_rough_share_of_the_motion_along_the_path": 0.88, "atoms_around_the_adatom_A": "W 0.00 0.00 0.00; V 1.56 0.22 -1.51; V -1.41 0.39 -1.64; V 0.45 2.43 -1.64; V 0.38 -1.45 -2.90; V -0.35 1.00 -3.59; V -2.29 2.77 -1.75; V -2.21 -1.51 -3.09"}, "saddle of the descent by exchange": {"energy_over_the_terrace_site_eV": -0.018, "nearest_neighbours_A": "1 V at 2.28, 1 V at 2.41, 1 V at 2.44, 1 V at 2.48", "distance_beyond_the_edge's_row_A": -0.81, "height_over_the_edge's_row_A": 1.2, "most_displaced_atom_of_the_slab": "V, by 0.95 Å, with its neighbours 1 V at 2.13, 1 W at 2.28 Å", "adatom's_Bader_charge_e": -0.73, "adatom's_Hirshfeld_moment_muB_along_the_top_layer's": 0.0, "change_in_the_work_function_eV": -0.14, "adatom's_rough_share_of_the_motion_along_the_path": 0.4, "atoms_around_the_adatom_A": "W 0.00 0.00 0.00; V -0.57 -1.97 -0.99; V 1.32 1.46 -1.39; V -1.39 1.46 -1.37; V 2.04 -1.06 -0.92; V 0.36 -0.28 -2.90; V -3.00 -0.84 -0.99; V -2.19 -0.24 -3.05; V 1.30 -2.69 -2.61; V -1.36 -2.72 -2.82; V -0.47 2.19 -3.51"}, "site at the step's foot": {"nearest_neighbours_A": "1 V at 2.32, 1 V at 2.43, 1 V at 2.52, 1 V at 2.66", "distance_beyond_the_edge's_row_A": 2.33, "height_over_the_edge's_row_A": -0.12, "most_displaced_atom_of_the_slab": "V, by 0.14 Å", "adatom's_Bader_charge_e": -0.77, "adatom's_Hirshfeld_moment_muB_along_the_top_layer's": 0.0, "change_in_the_work_function_eV": 0.0, "atoms_around_the_adatom_A": "W 0.00 0.00 0.00; V 0.84 0.74 -2.03; V -0.85 -1.69 -1.53; V -0.85 2.36 -0.23; V -1.78 0.69 -1.85; V 1.63 2.24 -0.30; V 1.76 -1.65 -1.43; V -0.03 -0.85 -3.76; V 3.39 0.71 -1.85; V -0.05 3.12 -2.39; V -3.41 -1.64 -1.43; V -3.42 2.21 -0.36; V 0.02 -4.04 -1.05"}, "saddle along the step's foot": {"energy_over_the_terrace_site_eV": -0.92, "nearest_neighbours_A": "1 V at 2.29, 1 V at 2.40, 1 V at 2.42", "distance_beyond_the_edge's_row_A": 2.27, "height_over_the_edge's_row_A": -0.11, "most_displaced_atom_of_the_slab": "V, by 0.23 Å", "adatom's_Bader_charge_e": -0.74, "adatom's_Hirshfeld_moment_muB_along_the_top_layer's": 0.01, "change_in_the_work_function_eV": 0.01, "adatom's_rough_share_of_the_motion_along_the_path": 0.84, "atoms_around_the_adatom_A": "W 0.00 0.00 0.00; V -0.44 0.71 -2.13; V 0.54 -1.79 -1.51; V 0.33 2.38 -0.21; V 2.07 0.65 -1.79; V -2.01 -1.70 -1.41; V -2.06 2.20 -0.28; V -2.97 0.63 -1.90; V 2.91 2.24 -0.28; V 3.09 -1.75 -1.41; V 1.35 -0.89 -3.72; V -1.27 -0.96 -3.74; V 1.26 3.07 -2.38; V -1.31 3.08 -2.40"}, "rearranged structure": {"energy_over_the_terrace_site_eV": -1.646, "nearest_neighbours_A": "1 V at 2.47, 2 V at 2.52, 1 V at 2.55, 1 V at 2.56, 1 V at 2.57, 2 V at 2.93, 1 V at 2.96", "distance_beyond_the_edge's_row_A": -0.02, "height_over_the_edge's_row_A": 0.15, "most_displaced_atom_of_the_slab": "V, by 2.51 Å, with its neighbours 1 V at 2.30, 1 V at 2.35, 1 W at 2.52, 1 V at 2.63 Å", "adatom's_Bader_charge_e": -0.94, "adatom's_Hirshfeld_moment_muB_along_the_top_layer's": 0.0, "change_in_the_work_function_eV": -0.01, "atoms_around_the_adatom_A": "W 0.00 0.00 0.00; V 0.81 0.76 -2.21; V 0.76 -2.40 0.16; V 2.52 -0.13 -0.12; V -0.91 2.33 -0.46; V -0.92 -1.66 -1.72; V -2.56 -0.05 -0.15; V 1.67 2.36 -0.47; V -1.76 0.75 -2.22; V 1.68 -1.64 -1.80; V 3.39 0.75 -2.19; V -0.02 3.15 -2.63; V -0.03 -0.83 -4.06"}}, "clean_surface": {"work_function_eV": {"PBEsol": 4.48, "r²SCAN+rVV10": 4.45, "RPBE": 4.24}, "largest_Hirshfeld_moment_of_an_atom_muB": {"PBEsol": 0.64, "r²SCAN+rVV10": 2.31, "RPBE": 1.67}}, "free_atom": {"moment_muB": {"PBEsol": 6.0, "r²SCAN+rVV10": 6.0, "RPBE": 6.0}, "note": "Each is that method's lowest state, while the real atom has 4 unpaired electrons (by ASE's table)."}, "notes_on_the_results": {"doubts": ["The search met a structure in which the atom has gone beneath the surface, or displaced or reacted with its atoms, and which is 0.40 eV lower in PBEsol. So any barriers are those of a metastable adatom, and the barrier to that structure, which wasn't calculated, may be lower.", "For the saddle along the step's foot, the program warned in r²SCAN+rVV10 that a lower magnetic order may exist.", "For the clean slab, the program warned in RPBE of saddle point."]}, "run_times": ["r²SCAN+rVV10 relaxation of a bulk metal in the DFT code (1 atoms): 10 s on 8 vCPUs (AMD EPYC).", "r²SCAN+rVV10 relaxation of a clean slab (80 atoms): 12,886 s on 16 vCPUs (AMD EPYC).", "PBEsol relaxation of a bulk metal in the DFT code (1 atoms): 11 s on 8 vCPUs (AMD EPYC).", "PBEsol relaxation of a clean slab, 2 runs (80 atoms): 578 to 2,533 s each on 16 vCPUs (Intel Xeon).", "search for sites and paths on the learned potential PET-OMat-S v1.0.0 (81 atoms): 293 s on 8 vCPUs (AMD EPYC).", "PBEsol single points that steer the search in the DFT code, 7 runs (81 atoms): 18 to 66 s each on one H100.", "search for sites and paths on the learned potential PET-OMAD-S v1.0.0, corrected to the DFT points so far, 3 runs (81 atoms): 201 to 407 s each on 8 vCPUs (AMD EPYC, Intel Xeon).", "PBEsol points that settle a minimum, and its search for lower states, in the DFT code, 4 runs (81 atoms): 48 to 78 s each on one H100.", "PBEsol points that settle a saddle, and its search for lower states, in the DFT code, 4 runs (81 atoms): 58 to 77 s each on one H100.", "PBEsol single point of a clean slab, with the search for lower states, in the DFT code (80 atoms): 1,131 s on 16 vCPUs (Intel Xeon 6975P-C).", "PBEsol states of a free atom in the DFT code (1 atoms): 13 s on 8 vCPUs (AMD EPYC).", "PBEsol single points for the adatom's vibrations in the DFT code, 6 runs (81 atoms): 32 to 43 s each on one H100.", "r²SCAN+rVV10 single point of a clean slab, with the search for lower states, in the DFT code (80 atoms): 1,281 s on 16 vCPUs (AMD EPYC 9755).", "r²SCAN+rVV10 states of a free atom in the DFT code (1 atoms): 31 s on 8 vCPUs (AMD EPYC).", "r²SCAN+rVV10 points that settle a minimum, and its search for lower states, in the DFT code, 3 runs (81 atoms): 84 to 102 s each on one H100.", "r²SCAN+rVV10 points that settle a saddle, and its search for lower states, in the DFT code, 4 runs (81 atoms): 86 to 115 s each on one H100.", "RPBE relaxation of a bulk metal in the DFT code (1 atoms): 10 s on 8 vCPUs (AMD EPYC).", "RPBE relaxation of a clean slab, 2 runs (80 atoms): 607 to 1,824 s each on 16 vCPUs (AMD EPYC 9755, Intel Xeon 6975P-C).", "RPBE single point of a clean slab, with the search for lower states, in the DFT code (80 atoms): 1,165 s on 16 vCPUs (Intel Xeon 6975P-C).", "RPBE states of a free atom in the DFT code (1 atoms): 13 s on 8 vCPUs (AMD EPYC).", "RPBE points that settle a minimum, and its search for lower states, in the DFT code, 3 runs (81 atoms): 84 to 135 s each on one H100.", "RPBE points that settle a saddle, and its search for lower states, in the DFT code, 4 runs (81 atoms): 114 to 173 s each on one H100."]}